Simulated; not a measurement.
{"formula": "FrFe2Cl8", "space_group": "C2/m", "property": "relaxed structure and formation energy", "method": {"name": "r²SCAN+U+rVV10 (U = 2.5 eV on Fe)", "program": "dft", "known_error": "On oxides and halides with a U in our tests, it missed measured formation enthalpies by 0.03 eV per atom and volumes by 2% on average."}, "notes": ["DFT took every step of the relaxation. No distortion of lower symmetry was looked for, except any that an order of spins or orbitals brings, so the crystal may be unstable against one.", "The values with spin–orbit coupling rest on a further run, with no atom moved and the spins started along c. All the others leave it out.", "The hull is built from a list of measured and predicted phases of these elements, in the same method. Most of those were relaxed by a learned potential and then loosely by DFT, which in a few left the potential's cell as it was.", "The energies of the metals with a U, and of O₂, F₂ and Cl₂, each have a shift that is fitted to measured formation enthalpies.", "The states at the Fermi level are averaged over about 0.1 eV.", "A label such as Cl1 counts that element's sites, in the structure's order.", "The formation energy is relative to bcc Fr (a calculated form, as the solid has never been made), Fe's fitted energy and Cl₂'s fitted energy.", "Our list of phases has no other structure of this formula, so none was compared.", "Nearly all the compounds of Fr from which the hull is built are copies of like elements' compounds, so a missing competing phase is likelier than usual.", "Francium has no stable isotope, so this crystal is radioactive.", "r²SCAN+U+rVV10 can choose the wrong magnetic order, or give one to a crystal that really has none."], "caution": "Some of these results are doubtful; see the notes after them.", "values": {"formation_energy_eV_per_atom": -1.115, "energy_above_hull_meV_per_atom": 107, "band_gap_eV": 0.0, "states_at_fermi_level_per_eV_per_atom": 0.15, "unenhanced_sommerfeld_coefficient_mJ_per_K2_per_mol_of_atoms": 0.34, "density_g_per_cm3": 3.03, "volume_Å3_per_atom": 30.83, "magnetic_order": "antiferromagnetic", "kind_of_order_is_decided_in_this_method": true, "net_moment_μB_per_formula_unit": 0.0, "formation_energy_with_spin_orbit_eV_per_atom": -1.115, "band_gap_with_spin_orbit_eV": 0.0, "states_at_fermi_level_with_spin_orbit_per_eV_per_atom": 0.15, "dimensions_of_bonding": 3, "is_polar": false, "nearest_neighbours_Å": {"Fe–Cl": 2.17, "Fr–Cl": 3.59}, "neighbours": {"Fr": "14 Cl (10 at 3.59 to 3.73 and 4 at 4.30 Å)", "Fe": "4 Cl (1 at 2.17, 1 at 2.19 and 2 at 2.20 Å) [FeCl₄ tetrahedron, angles 100 to 113°]", "Cl1": "1 Fe at 2.17 Å and 1 Fr at 3.59 Å", "Cl2": "1 Fe at 2.19 Å and 2 Fr at 3.65 Å", "Cl3": "1 Fe at 2.20 Å and 2 Fr at 3.73 and 4.30 Å"}, "lowest_mixture_of_other_formulas": [{"formula": "FeCl3", "space_group": "R-3", "share_of_atoms": 0.545, "formation_energy_eV_per_atom": -1.054, "structure_is_from": "the Materials Project"}, {"formula": "Fr3Fe2Cl9", "space_group": "P6_3/mmc", "share_of_atoms": 0.318, "formation_energy_eV_per_atom": -1.666, "structure_is_by_analogy": true}, {"formula": "FrCl5", "space_group": "C2/m", "share_of_atoms": 0.136, "formation_energy_eV_per_atom": -0.857, "structure_is_by_analogy": true}], "energy_above_that_mixture_meV_per_atom": 107}, "structure": {"cell": {"a": 12.709, "b": 6.363, "c": 9.111, "beta": 112.96}, "sites": [["Fr", "2a", 0, 0, 0], ["Fe", "4i", 0.2213, 0, 0.6837], ["Cl", "4i", 0.1553, 0, 0.425], ["Cl", "4i", 0.408, 0, 0.7934], ["Cl", "8j", 0.157, 0.2644, 0.7802]], "relaxed_in": "r²SCAN+U+rVV10 (U = 2.5 eV on Fe)", "before_relaxation": {"source": "a guess, made by putting other elements into another crystal's structure, with its cell estimated from like compounds, by learned potentials and a fit to DFT's volumes", "space_group": "C2/m", "cell": {"a": 13.802, "b": 6.676, "c": 8.986, "beta": 114.39}, "sites": [["Fr", "2a", 0, 0, 0], ["Fe", "4i", 0.2071, 0, 0.7054], ["Cl", "4i", 0.1636, 0, 0.4452], ["Cl", "4i", 0.3806, 0, 0.8302], ["Cl", "8j", 0.143, 0.2573, 0.781]]}}, "notes_on_the_results": {"notes": ["The crystal's relaxation moved far from the starting structure.", "Occupations of the d shells' natural orbitals, out of 1 for each spin, with U = 2.5 eV on Fe: Fe, majority 1.00 × 2, 0.99 × 2, 0.96 and minority 0.26 × 2, 0.24, 0.13 × 2.", "The electrons with a U may settle in several states, and this is the lowest that a search found in this cell.", "Its Fermi level lies about 0.5 eV below a gap of about 2.0 eV, with 2 holes between them for every 22 atoms.", "The crystal comes out as a metal with its U, which suits insulators: a U favours moments, and an order of charges or orbitals that would open a gap can be missed."]}, "run_times": {"relaxation_and_ground_state": ["r²SCAN+U+rVV10 single point, 6 runs: from 47 s (22 atoms, 9 k-points, spin-polarised, light settings) to 2.2 min (11 atoms, 30 k-points, spin-polarised) on 4 vCPUs (Intel Xeon), summing to 8.8 min.", "r²SCAN+U+rVV10 single point, 24 runs (spin-polarised): from 16 s (11 atoms, 96 k-points, light settings) to 3.3 min (44 atoms, 48 k-points, light settings) on 16 vCPUs, summing to 28 min.", "r²SCAN+U+rVV10 search for the lowest filling of the orbitals, 2 runs (spin-polarised, light settings): 1.7 min (22 atoms, 9 k-points) and 2.9 min (11 atoms, 12 k-points) on 4 vCPUs (Intel Xeon).", "r²SCAN+U+rVV10 relaxation, 2 runs (11 atoms, 120 k-points, spin-polarised): 62 s (2 steps) and 6.1 min (14 steps) on 16 vCPUs (Intel Xeon).", "r²SCAN+U+rVV10 single point with band energies (22 atoms, 162 k-points, bands at 112 k-points, spin-polarised): 3.3 min on 16 vCPUs (Intel Xeon).", "r²SCAN+U+rVV10 single point with density of states (22 atoms, 30 k-points, 240-point k-mesh for the density of states, spin-polarised): 89 s on 16 vCPUs (Intel Xeon).", "r²SCAN+U+rVV10+SOC single point with density of states (22 atoms, 30 k-points, 240-point k-mesh for the density of states): 13 min on 32 vCPUs (Intel Xeon).", "Together these used 18 vCPU-hours."]}}